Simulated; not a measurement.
{"reaction": "Y(hfac)3 + H2O → Y(OH)(hfac)2 + Hhfac", "what": "Exchange of hfac in tris(hexafluoroacetylacetonato)yttrium with H2O, in the gas", "ligands": {"hfac": "hexafluoroacetylacetonato", "OH": "hydroxo"}, "about": "Each species is calculated as one uncharged molecule in vacuum, in its lowest form found, whatever its form in a real solid, liquid or vapour. Molecules are chosen to fill series, and some have never been made.", "series": ["Exchange of hfac in M(hfac)3 with H2O, in the gas", "Exchange of X in YX3 with H2O, in the gas"], "method": {"program": "The DFT code, in Gaussian basis sets, with all electrons and scalar relativity (X2C).", "structures": "Shapes, conformers and spins were searched with the learned potential OrbMol-v2. The lowest few of each spin were then relaxed in PBE0-D3(BJ), which also gave the harmonic vibrations. That used x2c-TZVPPall on C and H, and the energies' basis on other atoms.", "energies": "Single points on those structures, each with a search for lower electronic states, in x2c-TZVPPall (quadruple zeta from K on) with added diffuse functions, and with no counterpoise correction. Open shells are unrestricted, and so is a singlet where that lowers it. Each species has the spin that is lowest in ωB97M-V, which is the main method. ωB97M(2) is a double hybrid.", "thermal_terms": "An ideal gas at 1 bar, of rigid rotors with PBE0-D3(BJ)'s unscaled harmonic vibrations. The entropy of modes under about 100 cm⁻¹ is damped by Grimme's formula. Only one conformer counts, so entropies and free energies of floppy molecules are rough. All the methods share these terms, and the spin–orbit shift.", "charges_and_bond_orders": "Intrinsic charges and spin populations come from the DFT code's own form of intrinsic atomic orbitals, and bond orders are Wiberg–Mayer indices in similar orbitals.", "spin_orbit_coupling": "Its shift is that of self-consistent two-component PBE0, in a triple-zeta basis with spin–orbit core potentials on heavy atoms. A light degenerate radical has its first-order lowering instead, and a free F, Cl or Br atom has its hydride's shift plus that lowering (an atom's from the DFT code's built-in PBE atom)."}, "check_against_measurements": "This reaction counts as unchecked, as the check had too few cases like it. On 30 measured exchange enthalpies (nearly all the mean, per ligand, of replacing all of a centre's halides, methyls or hydrides with HF or water), ωB97M-V is off by a mean of 5 kJ/mol (11%), and passes the marks that were set beforehand.", "check_of_the_search": "Of 139 random reactions that were searched again, with 2.5 times the effort and other random starts, 0 of 263 species and 2 of 32 saddles came out over 4 kJ/mol lower. The largest fall in a barrier was 41 kJ/mol (13%). The reaction enthalpies moved by a mean of 0.1 kJ/mol (0.04%). That leaves out 1 whose repeat hadn't ended.", "products_less_reactants": {"enthalpy_at_298_K_kJ_per_mol": {"ωB97M-V": 108.1, "PBE0-D3(BJ)": 101.2, "r²SCAN-D4": 103.1, "ωB97M(2)": 108.9}, "agreement": "The 4 values agree on its sign. They span 8 kJ/mol, or 7% of ωB97M-V's.", "its_parts_kJ_per_mol": {"ωB97M-V electronic energy": 108.6, "spin–orbit shift": 0.0, "PBE0-D3(BJ) zero-point energy": 5.0, "heating to 298 K": -5.5}, "PBE0-D3(BJ)_entropy_at_298_K_J_per_mol_K": 55, "ωB97M-V_Gibbs_energy_at_1_bar_kJ_per_mol": {"298 K": 92, "500 K": 78, "700 K": 64}, "D3(BJ)_dispersion's_part_of_PBE0's_value_kJ_per_mol": 11.1}, "barrier": {"path": "One step, in the reactant's spin, in which one molecule of the co-reactant binds to the centre, and passes a hydrogen to the leaving ligand's donor atom. No other mechanism was searched, and one may be faster. Any complex of the two reactants isn't calculated here. Where a Lewis acid meets a base such as NH3 or H2O, the barrier from their complex can be higher by 100 kJ/mol or more.", "no_result": "In 32 tries the learned potential OrbMol-v2 found no saddle point that joins these reactants and products. That doesn't show that there is none."}, "species": [{"species": "Y(hfac)3", "name": "tris(hexafluoroacetylacetonato)yttrium", "formula": "C15H3F18O6Y", "spin": "singlet", "starts_relaxed": {"by the learned potential": 32, "by DFT, until clearly higher": 3}, "in_PBE0-D3(BJ)": {"bonds_to_the_centre": [{"ligand": "hfac", "count": 3, "binds": "by 2 of its 2 possible donor atoms", "distances_Å": {"Y–O": [2.247, 2.247]}, "sum_of_those_bonds'_orders": 0.84, "ligand's_intrinsic_charge_e": -0.5}], "angles_degrees": {"O–Y–O": [75, 93, 94, 99, 100, 163]}, "centre's_charge_e": {"intrinsic": 1.49, "Bader": 2.36}, "dipole_moment_D": 0.0, "highest_filled_level_eV": -8.32, "orbital_gap_eV": 4.93, "zero_point_energy_kJ_per_mol": 527.9, "entropy_at_298_K_J_per_mol_K": 978, "strongest_harmonic_infrared_bands_[cm⁻¹,km/mol]": [[1204, 1285], [1244, 1663], [1279, 1460], [1532, 666], [1701, 1811]], "atoms_Å": "Y 0.000 0.000 0.000; F -3.052 3.088 -2.277; C -3.094 1.870 -2.812; F -3.284 1.999 -4.124; F -4.144 1.226 -2.304; C -1.803 1.106 -2.475; O -1.600 0.965 -1.247; C -0.999 0.649 -3.514; C 0.174 -0.053 -3.251; C 1.035 -0.537 -4.430; F 2.256 -0.011 -4.341; F 0.523 -0.194 -5.611; F 1.147 -1.862 -4.395; O 0.637 -0.352 -2.126; H -1.287 0.839 -4.534; F -3.214 -1.006 4.522; C -2.492 -0.117 3.842; F -3.279 0.911 3.538; F -1.518 0.322 4.638; C -1.885 -0.709 2.559; O -1.194 0.103 1.901; C -2.138 -2.040 2.244; C -1.605 -2.614 1.093; C -1.920 -4.086 0.778; F -0.790 -4.784 0.699; F -2.548 -4.170 -0.394; F -2.694 -4.652 1.703; O -0.873 -2.056 0.243; H -2.755 -2.634 2.897; F 5.196 -0.199 2.178; C 4.138 -0.887 1.751; F 4.536 -1.696 0.773; F 3.696 -1.635 2.761; C 3.007 0.025 1.248; O 1.995 -0.594 0.845; C 3.186 1.405 1.281; C 2.184 2.264 0.840; C 2.427 3.782 0.888; F 3.630 4.091 1.368; F 1.511 4.363 1.658; F 2.328 4.291 -0.339; O 1.061 1.942 0.388; H 4.111 1.813 1.651"}}, {"species": "H2O", "name": "water", "formula": "H2O", "smiles": "O", "spin": "singlet"}, {"species": "Y(OH)(hfac)2", "name": "bis(hexafluoroacetylacetonato)(hydroxo)yttrium", "formula": "C10H3F12O5Y", "spin": "singlet", "starts_relaxed": {"by the learned potential": 32, "by DFT, until clearly higher": 2}, "in_PBE0-D3(BJ)": {"bonds_to_the_centre": [{"ligand": "OH", "count": 1, "distances_Å": {"Y–O": 1.986}, "bond_order": 1.03, "relaxed_force_constant_N_per_m": 338, "ligand's_intrinsic_charge_e": -0.42}, {"ligand": "hfac", "count": 2, "binds": "by 2 of its 2 possible donor atoms", "distances_Å": {"Y–O": [2.257, 2.257]}, "sum_of_those_bonds'_orders": 0.82, "ligand's_intrinsic_charge_e": -0.52}], "angles_degrees": {"O–Y–O": [75, 89, 112, 136]}, "centre's_charge_e": {"intrinsic": 1.47, "Bader": 2.32}, "dipole_moment_D": 0.46, "highest_filled_level_eV": -8.22, "orbital_gap_eV": 4.97, "zero_point_energy_kJ_per_mol": 384.7, "entropy_at_298_K_J_per_mol_K": 775, "strongest_harmonic_infrared_bands_[cm⁻¹,km/mol]": [[1205, 996], [1242, 1072], [1280, 943], [1541, 601], [1703, 933]], "atoms_Å": "Y 0.000 0.000 0.000; O -0.433 0.206 -1.927; H -0.642 0.307 -2.850; F 3.478 3.889 2.158; C 3.357 2.792 1.411; F 3.840 3.061 0.200; F 4.105 1.836 1.957; C 1.899 2.313 1.297; O 1.758 1.277 0.609; C 0.900 3.038 1.941; C -0.433 2.644 1.860; C -1.500 3.482 2.584; F -2.388 3.942 1.705; F -2.143 2.725 3.471; F -0.981 4.526 3.231; O -0.893 1.654 1.248; H 1.162 3.916 2.506; F -2.964 -2.377 3.103; C -2.567 -3.167 2.106; F -2.412 -4.398 2.591; F -3.533 -3.201 1.190; C -1.276 -2.610 1.483; O -1.391 -1.451 1.025; C -0.133 -3.405 1.480; C 1.056 -2.945 0.921; C 2.289 -3.865 0.936; F 3.285 -3.275 1.595; F 2.045 -5.038 1.519; F 2.693 -4.099 -0.312; O 1.260 -1.831 0.388; H -0.171 -4.391 1.912"}}, {"species": "Hhfac", "name": "hexafluoroacetylacetone (enol)", "formula": "C5H2F6O2", "smiles": "O=C(/C=C(\\O)C(F)(F)F)C(F)(F)F", "spin": "singlet"}], "run_times": ["search over shapes, conformers and spins, with the learned potential OrbMol-v2, 4 runs (3 to 43 atoms): 13 to 379 s each on 4 vCPUs (AMD EPYC, Intel Xeon).", "PBE0-D3(BJ) relaxations and vibrations, in the DFT code (43 atoms): 579 s on 32 vCPUs (AMD EPYC).", "single points in four functionals, with PBE0's charges and bond orders, in the DFT code (43 atoms): 414 s on 32 vCPUs (AMD EPYC).", "PBE0-D3(BJ) relaxations and vibrations, in the DFT code (3 atoms): 7 s on 4 vCPUs (AMD EPYC).", "single points in four functionals, with PBE0's charges and bond orders, in the DFT code (3 atoms): 13 s on 4 vCPUs (AMD EPYC).", "PBE0-D3(BJ) relaxations and vibrations, in the DFT code (31 atoms): 431 s on 16 vCPUs (AMD EPYC).", "single points in four functionals, with PBE0's charges and bond orders, in the DFT code (31 atoms): 237 s on 16 vCPUs (AMD EPYC).", "PBE0-D3(BJ) relaxations and vibrations, in the DFT code (15 atoms): 81 s on 8 vCPUs (AMD EPYC).", "single points in four functionals, with PBE0's charges and bond orders, in the DFT code (15 atoms): 58 s on 8 vCPUs (AMD EPYC).", "PBE0 single points without and with spin–orbit coupling, in the DFT code (43 atoms): 27 s on 32 vCPUs (AMD EPYC).", "PBE0 single points without and with spin–orbit coupling, in the DFT code (3 atoms): 3 s on 4 vCPUs (AMD EPYC).", "PBE0 single points without and with spin–orbit coupling, in the DFT code (31 atoms): 21 s on 16 vCPUs (AMD EPYC).", "PBE0 single points without and with spin–orbit coupling, in the DFT code (15 atoms): 8 s on 8 vCPUs (AMD EPYC).", "search for the saddle point, with the learned potential OrbMol-v2 (46 atoms): 1,736 s on 4 vCPUs (AMD EPYC)."]}